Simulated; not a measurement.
{"material": "Fe(110) on TaN-ended Ta₂N(−12−11) (ε-Fe₂N structure)", "family": "metal films on ceramics with which they would react", "design": {"metal": "Fe(110)", "substrate": "Ta2N(-12-11):TaN"}, "interface": "Fe(110) on TaN-ended Ta₂N(−12−11) (ε-Fe₂N structure)", "metal_structure": "bcc", "model": "A clean film on a clean face, at 0 K. It is strained to a common cell with at least six of its atoms to a layer, and never to a smaller one or a multiple of that, even where the two lattices match, so it usually meets the face at many different sites. The work of adhesion is the work to part them, or twice the metal's surface energy if that is less. The contact angle follows from it by the Young–Dupré equation.", "method": "r²SCAN+rVV10 with PAW at 450 eV, in the DFT code. The learned potential PET-MAD searched for the face's reconstruction and the film's placing, and DFT relaxed the lowest that it found, with the ceramic's lower half held and the film's outer layers rigid. There is no dipole correction. Each material's crystal and surface energy, and an insulator's band edges, were calculated once beforehand, and aren't among this design's timed runs.", "check_against_measurements": {"summary": "This method failed its check. On 45 pairs that would react, changes in the work of adhesion were 1.3 J/m² from those of liquid drops, mostly read at second hand, where 0.45 was allowed and predicting none gives 0.94. Under half of the large changes had the right sign. The drops' works were divided by 0.78, for temperature. A real drop lies on the products of its reaction, while this film lies on the unreacted crystal. The angle was not scored, and the height and any barrier are unchecked.", "properties": {}}, "warnings": ["This face's ending names its highest atoms, or an ionic crystal's highest cation, which needn't make up its whole outer plane.", "PET-MAD has no spin and distorts iron films, so this placing is little better than random. A defect left in the film can lower the work by about 0.25 J/m².", "The pair was screened for reactions by a potential with no spin, which can miss this metal's."], "work_of_adhesion_J_per_m2": 4.16, "work_to_part_J_per_m2": 4.16, "work_to_part_before_sides_relax_J_per_m2": 4.64, "work_to_part_by_PET_MAD_J_per_m2": 4.96, "given_back_as_sides_relax_J_per_m2": {"film": 0.18, "ceramic": 0.3}, "contact_angle_degrees": 62, "metal_surface_energy_J_per_m2": 2.84, "ceramic_surface_energy_mean_of_both_faces_J_per_m2": 2.78, "first_layer_above_highest_ceramic_atom_angstrom": 2.07, "first_layer_to_nearest_ceramic_atom": {"Fe–Ta": {"least_angstrom": 2.43, "mean_angstrom": 2.6, "film_atoms": 17, "film_atoms_near_the_least": 16, "near_means_within_angstrom": 0.35}, "Fe–N": {"least_angstrom": 2.14, "mean_angstrom": 3.15, "film_atoms": 17, "film_atoms_near_the_least": 3, "near_means_within_angstrom": 0.35}}, "in_the_top_angstrom_of_a_cell_of_the_bare_face": "2 N and 6 Ta", "area_angstrom2": 102.1, "film_principal_strains": [0.0404, 0.0019], "angle_as_laid_between_film_shortest_in_plane_bond_and_face_shortest_repeat_degrees": 9.6, "k_mesh": [4, 2, 1], "crystals": ["Ta₂N is indexed in P-31m, with a = 5.279 Å, c = 4.921 Å, as DFT relaxed it. It started from the Materials Project's entry mp-1079438, which PET-MAD relaxed first."], "structure_relaxed_by_PET_MAD": {"cell_angstrom": [[7.217, 0.0, 0.0], [-2.849, 14.149, 0.0], [0.0, 0.0, 26.59]], "elements": ["Ta", "Ta", "Ta", "Ta", "Ta", "Ta", "N", "N", "N", "N", "Ta", "Ta", "Ta", "Ta", "Ta", "Ta", "N", "N", "Ta", "Ta", "Ta", "Ta", "Ta", "Ta", "N", "N", "N", "N", "Ta", "Ta", "Ta", "Ta", "Ta", "Ta", "N", "N", "Ta", "Ta", "Ta", "Ta", "Ta", "Ta", "N", "N", "N", "N", "Ta", "Ta", "Ta", "Ta", "Ta", "Ta", "N", "N", "Ta", "Ta", "Ta", "Ta", "Ta", "Ta", "N", "N", "N", "N", "Ta", "Ta", "Ta", "Ta", "Ta", "Ta", "N", "N", "Fe", "Fe", "Fe", "Fe", "Fe", "Fe", "Fe", "Fe", "Fe", "Fe", "Fe", "Fe", "Fe", "Fe", "Fe", "Fe", "Fe", "Fe", "Fe", "Fe", "Fe", "Fe", "Fe", "Fe", "Fe", "Fe", "Fe", "Fe", "Fe", "Fe", "Fe", "Fe", "Fe", "Fe", "Fe", "Fe", "Fe", "Fe", "Fe", "Fe", "Fe", "Fe", "Fe", "Fe", "Fe", "Fe", "Fe", "Fe", "Fe", "Fe", "Fe", "Fe", "Fe", "Fe", "Fe", "Fe", "Fe", "Fe", "Fe", "Fe", "Fe", "Fe", "Fe", "Fe", "Fe", "Fe", "Fe", "Fe"], "positions_angstrom": [[-0.947, 12.512, 13.524], [0.479, 5.462, 13.664], [4.102, 10.229, 13.826], [5.716, 3.195, 13.606], [2.385, 7.797, 13.513], [3.78, 0.763, 13.758], [4.169, 12.349, 13.462], [5.574, 5.298, 13.489], [0.304, 7.564, 13.376], [1.691, 0.495, 13.362], [0.174, 9.726, 13.336], [1.545, 2.675, 13.312], [2.01, 12.189, 13.505], [3.451, 5.127, 13.333], [5.412, 7.444, 13.302], [6.755, 0.336, 13.453], [3.924, 8.648, 12.333], [5.296, 1.53, 12.374], [2.418, 9.858, 11.324], [3.825, 2.761, 11.338], [4.322, 12.191, 11.296], [5.734, 5.112, 11.273], [0.435, 7.502, 11.24], [1.887, 0.412, 11.27], [0.282, 9.637, 11.14], [1.682, 2.552, 11.141], [2.197, 11.987, 11.212], [3.618, 4.91, 11.152], [1.999, 14.124, 10.992], [3.445, 7.058, 10.933], [-1.871, 9.448, 10.979], [-0.456, 2.315, 10.969], [0.084, 11.765, 10.981], [1.505, 4.69, 10.964], [-1.419, 12.962, 9.954], [0.009, 5.886, 9.956], [5.746, 7.113, 8.975], [7.17, 0.038, 8.975], [0.46, 9.472, 8.974], [1.884, 2.397, 8.974], [2.39, 11.829, 8.974], [3.814, 4.754, 8.974], [2.184, 13.968, 8.788], [3.608, 6.893, 8.788], [-1.678, 9.251, 8.788], [-0.253, 2.177, 8.788], [-1.838, 11.378, 8.619], [-0.414, 4.303, 8.619], [0.067, 13.706, 8.619], [1.492, 6.631, 8.619], [3.411, 9.024, 8.574], [4.836, 1.95, 8.574], [1.892, 10.266, 7.622], [3.317, 3.191, 7.622], [0.38, 11.506, 6.736], [1.805, 4.431, 6.736], [2.372, 13.814, 6.606], [3.796, 6.739, 6.606], [-1.487, 9.098, 6.606], [-0.062, 2.023, 6.606], [-1.685, 11.241, 6.297], [-0.261, 4.166, 6.297], [0.232, 13.583, 6.298], [1.656, 6.509, 6.298], [1.37, 8.58, 6.499], [2.795, 1.505, 6.499], [3.445, 11.113, 6.504], [4.869, 4.039, 6.504], [-1.95, 13.413, 6.347], [-0.525, 6.339, 6.347], [5.266, 7.505, 5.5], [6.69, 0.43, 5.5], [2.352, 4.311, 15.362], [0.204, 2.999, 15.399], [5.2, 2.25, 15.815], [2.371, 6.612, 15.665], [0.278, 5.362, 16.0], [5.064, 4.956, 15.544], [2.364, 9.252, 15.436], [0.104, 7.865, 15.351], [4.667, 7.58, 15.65], [2.564, 11.488, 15.936], [0.482, 11.057, 15.388], [-1.383, 9.849, 15.39], [2.5, 13.901, 15.645], [0.199, 13.252, 15.603], [-2.541, 12.511, 15.484], [3.004, 2.357, 15.463], [-1.548, 14.897, 15.305], [4.003, 3.606, 17.271], [1.618, 2.093, 17.286], [-0.509, 1.138, 17.059], [3.918, 6.066, 17.327], [1.803, 5.028, 17.526], [-0.898, 3.72, 17.327], [3.152, 8.168, 17.306], [0.971, 7.242, 17.372], [-1.181, 6.278, 17.274], [4.049, 10.31, 16.985], [0.963, 9.672, 17.271], [-1.222, 8.679, 17.316], [3.614, 12.848, 17.444], [1.307, 12.663, 17.474], [-1.03, 11.302, 17.251], [0.943, 14.983, 17.226], [-1.384, 13.793, 17.292], [2.771, 4.198, 19.072], [0.391, 3.365, 19.072], [5.228, 2.533, 19.072], [2.692, 6.694, 19.072], [0.313, 5.862, 19.072], [5.15, 5.03, 19.072], [2.614, 9.191, 19.072], [0.235, 8.359, 19.072], [5.072, 7.527, 19.072], [2.536, 11.688, 19.072], [0.156, 10.856, 19.072], [-2.223, 10.024, 19.072], [2.458, 14.185, 19.072], [0.078, 13.353, 19.072], [-2.301, 12.521, 19.072], [2.849, 1.7, 19.072], [-2.38, 15.018, 19.072], [4.0, 3.365, 21.09], [1.62, 2.533, 21.09], [-0.76, 1.7, 21.09], [3.921, 5.862, 21.09], [1.542, 5.03, 21.09], [-0.838, 4.197, 21.09], [3.843, 8.359, 21.09], [1.464, 7.527, 21.09], [-0.916, 6.694, 21.09], [3.765, 10.856, 21.09], [1.385, 10.024, 21.09], [-0.994, 9.191, 21.09], [3.686, 13.353, 21.09], [1.307, 12.521, 21.09], [-1.072, 11.688, 21.09], [1.229, 15.018, 21.09], [-1.151, 14.185, 21.09]]}, "structure_relaxed_by_DFT": {"cell_angstrom": [[7.217, 0.0, 0.0], [-2.849, 14.149, 0.0], [0.0, 0.0, 26.59]], "elements": ["Ta", "Ta", "Ta", "Ta", "Ta", "Ta", "N", "N", "N", "N", "Ta", "Ta", "Ta", "Ta", "Ta", "Ta", "N", "N", "Ta", "Ta", "Ta", "Ta", "Ta", "Ta", "N", "N", "N", "N", "Ta", "Ta", "Ta", "Ta", "Ta", "Ta", "N", "N", "Ta", "Ta", "Ta", "Ta", "Ta", "Ta", "N", "N", "N", "N", "Ta", "Ta", "Ta", "Ta", "Ta", "Ta", "N", "N", "Ta", "Ta", "Ta", "Ta", "Ta", "Ta", "N", "N", "N", "N", "Ta", "Ta", "Ta", "Ta", "Ta", "Ta", "N", "N", "Fe", "Fe", "Fe", "Fe", "Fe", "Fe", "Fe", "Fe", "Fe", "Fe", "Fe", "Fe", "Fe", "Fe", "Fe", "Fe", "Fe", "Fe", "Fe", "Fe", "Fe", "Fe", "Fe", "Fe", "Fe", "Fe", "Fe", "Fe", "Fe", "Fe", "Fe", "Fe", "Fe", "Fe", "Fe", "Fe", "Fe", "Fe", "Fe", "Fe", "Fe", "Fe", "Fe", "Fe", "Fe", "Fe", "Fe", "Fe", "Fe", "Fe", "Fe", "Fe", "Fe", "Fe", "Fe", "Fe", "Fe", "Fe", "Fe", "Fe", "Fe", "Fe", "Fe", "Fe", "Fe", "Fe", "Fe", "Fe"], "positions_angstrom": [[-0.981, 12.546, 13.542], [0.555, 5.486, 13.645], [4.191, 10.264, 13.622], [5.852, 3.18, 13.556], [2.388, 7.83, 13.54], [3.801, 0.744, 13.61], [4.11, 12.334, 13.402], [5.638, 5.268, 13.455], [0.313, 7.638, 13.455], [1.684, 0.528, 13.432], [0.03, 9.778, 13.29], [1.544, 2.654, 13.338], [1.935, 12.187, 13.368], [3.504, 5.121, 13.291], [5.444, 7.393, 13.266], [6.79, 0.266, 13.226], [3.92, 8.603, 12.313], [5.325, 1.546, 12.321], [2.39, 9.85, 11.3], [3.835, 2.768, 11.306], [4.296, 12.181, 11.25], [5.757, 5.142, 11.267], [0.458, 7.507, 11.26], [1.877, 0.425, 11.261], [0.253, 9.648, 11.148], [1.698, 2.571, 11.164], [2.158, 11.981, 11.172], [3.619, 4.904, 11.145], [1.962, 14.131, 10.948], [3.41, 7.056, 10.931], [-1.896, 9.426, 10.947], [-0.442, 2.349, 10.946], [0.053, 11.767, 10.933], [1.496, 4.687, 10.965], [-1.42, 12.968, 9.949], [0.023, 5.893, 9.958], [5.746, 7.113, 8.975], [7.17, 0.038, 8.975], [0.46, 9.472, 8.974], [1.884, 2.397, 8.974], [2.39, 11.829, 8.974], [3.814, 4.754, 8.974], [2.184, 13.968, 8.788], [3.608, 6.893, 8.788], [-1.678, 9.251, 8.788], [-0.253, 2.177, 8.788], [-1.838, 11.378, 8.619], [-0.414, 4.303, 8.619], [0.067, 13.706, 8.619], [1.492, 6.631, 8.619], [3.411, 9.024, 8.574], [4.836, 1.95, 8.574], [1.892, 10.266, 7.622], [3.317, 3.191, 7.622], [0.38, 11.506, 6.736], [1.805, 4.431, 6.736], [2.372, 13.814, 6.606], [3.796, 6.739, 6.606], [-1.487, 9.098, 6.606], [-0.062, 2.023, 6.606], [-1.685, 11.241, 6.297], [-0.261, 4.166, 6.297], [0.232, 13.583, 6.298], [1.656, 6.509, 6.298], [1.37, 8.58, 6.499], [2.795, 1.505, 6.499], [3.445, 11.113, 6.504], [4.869, 4.039, 6.504], [-1.95, 13.413, 6.347], [-0.525, 6.339, 6.347], [5.266, 7.505, 5.5], [6.69, 0.43, 5.5], [2.822, 4.069, 15.57], [0.447, 3.283, 15.681], [5.325, 2.408, 15.804], [2.779, 6.513, 15.683], [0.494, 5.715, 16.092], [5.287, 5.021, 15.584], [2.761, 9.138, 15.683], [0.303, 8.159, 15.528], [4.995, 7.566, 15.767], [2.797, 11.569, 15.763], [0.467, 10.825, 15.617], [-1.859, 9.968, 15.759], [2.694, 14.125, 15.672], [0.377, 13.254, 15.737], [-2.096, 12.44, 15.845], [3.034, 1.673, 15.804], [-2.104, 14.944, 15.598], [4.137, 3.294, 17.698], [1.771, 2.424, 17.703], [-0.56, 1.585, 17.687], [4.071, 5.766, 17.671], [1.762, 4.88, 17.787], [-0.705, 4.09, 17.711], [3.975, 8.284, 17.754], [1.603, 7.434, 17.693], [-0.832, 6.626, 17.744], [3.961, 10.755, 17.722], [1.555, 9.921, 17.7], [-0.798, 9.081, 17.694], [3.877, 13.264, 17.71], [1.518, 12.418, 17.714], [-0.837, 11.574, 17.73], [1.427, 14.913, 17.721], [-0.97, 14.089, 17.688], [2.936, 4.083, 19.692], [0.557, 3.251, 19.692], [5.394, 2.418, 19.692], [2.858, 6.58, 19.692], [0.479, 5.748, 19.692], [5.316, 4.915, 19.692], [2.78, 9.077, 19.692], [0.401, 8.245, 19.692], [5.238, 7.412, 19.692], [2.702, 11.574, 19.692], [0.322, 10.742, 19.692], [-2.057, 9.909, 19.692], [2.624, 14.071, 19.692], [0.244, 13.238, 19.692], [-2.135, 12.406, 19.692], [3.015, 1.586, 19.692], [-2.214, 14.903, 19.692], [4.165, 3.251, 21.711], [1.786, 2.418, 21.711], [-0.594, 1.586, 21.711], [4.087, 5.748, 21.711], [1.708, 4.915, 21.711], [-0.672, 4.083, 21.711], [4.009, 8.245, 21.711], [1.629, 7.412, 21.711], [-0.75, 6.58, 21.711], [3.931, 10.742, 21.711], [1.551, 9.909, 21.711], [-0.828, 9.077, 21.711], [3.852, 13.238, 21.711], [1.473, 12.406, 21.711], [-0.906, 11.574, 21.711], [1.395, 14.903, 21.711], [-0.985, 14.071, 21.711]]}, "notes_on_the_results": {"warnings": ["By PET-MAD's energies of known phases, these two would react, by 0.07 eV an atom. This is their contact before any new phase has grown."]}, "run_times": ["search of a film's placings with PET-MAD (140 atoms): 198 s on 16 vCPUs (AMD EPYC).", "r²SCAN+rVV10 relaxation of a slab (140 atoms): 4,570 s on 60 vCPUs (AMD EPYC).", "r²SCAN+rVV10 relaxation of a slab, 4 runs (68 to 72 atoms): 69 to 559 s each on 16 vCPUs (AMD EPYC)."]}